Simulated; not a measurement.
{"formula": "Ru3RhGa4", "space_group": "Pmmm", "property": "Mössbauer parameters", "of": {"nucleus": "99Ru"}, "method": {"name": "r²SCAN", "program": "dft", "known_error": "In our tests its isomer shifts missed 11 measured ones by 0.06 mm/s on average, of a range of 1.9."}, "notes": ["The parameters are for atoms at rest. Velocities are for the γ ray of 89.4 keV. The coupling is eQVzz, for the excited level's tabulated quadrupole moment Q of +231 mb (Stone, IAEA, INDC(NDS)-0833, 2021). A site's number counts its element's sites in the structure's order.", "The isomer shift is against Ru metal, from the density at the nucleus by a straight line that is fitted to the measured shifts of 11 sites. Four of those are complex ions, which we calculated in salts of our own choice. We haven't compared this nucleus's calculated couplings with measured ones."], "caution": "Some of these results are doubtful; see the notes after them.", "values": {"sites": {"Ru1": {"isomer_shift_mm_per_s": -0.59, "quadrupole_coupling_mm_per_s": 0.05}, "Ru2": {"isomer_shift_mm_per_s": -0.61, "quadrupole_coupling_mm_per_s": -0.13, "Vzz_1e21_V_per_m2": -1.7, "asymmetry": 0.3, "Vzz_axis": "along a"}}, "mean_isomer_shift_mm_per_s": -0.6}, "structure": {"cell": {"a": 2.994, "b": 4.243, "c": 8.483}, "sites": [["Ru", "1a", 0, 0, 0], ["Ru", "2r", 0, 0.5, 0.2522], ["Rh", "1c", 0, 0, 0.5], ["Ga", "1f", 0.5, 0.5, 0], ["Ga", "1h", 0.5, 0.5, 0.5], ["Ga", "2s", 0.5, 0, 0.2475]], "relaxed_in": "r²SCAN", "starting_structure": "a calculated one from the Alexandria database"}, "ground_state": {"method": "r²SCAN", "program": "dft", "energy_above_hull_meV_per_atom": 3, "magnetic_order": "none"}, "notes_on_the_results": {"notes": ["At Ru1, a coarser mesh of k-points changes the quadrupole coupling by 0.02 mm/s.", "So its gradient, in 10²¹ V/m², isn't given as a value: Vzz = +0.69 along a and η = 0.15.", "At Ru2, a coarser mesh of k-points changes the quadrupole coupling by 0.01 mm/s.", "By Löwdin's projections, Ru1's d orbitals hold 7.54 electrons, and dxy + dx²−y² − (dxz + dyz)/2 − dz² is +0.02, with z along the axis of Vzz; Ru2's d orbitals hold 7.55 electrons, and dxy + dx²−y² − (dxz + dyz)/2 − dz² is +0.01, with z along the axis of Vzz. These counts move charge from anions to cations, so they compare only between sites with like neighbours, and to about 0.03 electron. A positive imbalance makes Vzz more positive, but uneven p orbitals, which aren't counted, often outweigh it."]}, "run_times": {"this_property": ["r²SCAN single point with electric field gradients, 2 runs (8 atoms): 13 s (1,728 k-points) and 23 s (3,528 k-points) on 16 vCPUs (AMD EPYC).", "r²SCAN single point (8 atoms, 864 k-points): 35 s on 4 vCPUs (AMD EPYC).", "Together these used 12 vCPU-minutes."]}}